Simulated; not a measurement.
{"formula": "C14H10Cl2Cu2N4", "space_group": "P2_1/c", "property": "electric field gradients and quadrupole couplings", "method": {"name": "r²SCAN+rVV10", "program": "dft", "known_error": "In our tests on 74 crystals, 83 quadrupole couplings of various elements lay typically 10% from the measured ones, and within 25% four times in five, though small ones can be far off."}, "notes": ["The gradients are for atoms at rest. Vzz is the tensor's principal value of largest size. A coupling is the size of eQVzz/h, for the isotope's tabulated quadrupole moment Q (Stone, IAEA, INDC(NDS)-0833, 2021). A site's number counts its element's sites in the structure's order.", "Our tests had no ²H, and no ¹⁴N in a molecule. Where water or a CH₃, NH₃ or NH₄ group turns, a measured coupling is an average, and can be far smaller.", "The remaining notes are on the crystal's structure and ground state.", "r²SCAN binds monovalent Cu in halides too weakly against divalent Cu and the metal, by 0.3 to 0.5 eV for each Cu atom in our tests against measurement. So it makes the real CuCl, CuBr and CuI unstable, and halides with less Cu too stable.", "r²SCAN+rVV10 puts Cu's and Ag's filled d levels too high, so such a compound's gap is typically 0.6 to 1.1 eV too narrow, and can close."], "caution": "Some of these results are doubtful; see the notes after them.", "values": {"sites": {"Cu": {"Vzz_1e21_V_per_m2": -4.05, "asymmetry": 0.92, "Vzz_axis": "at 38° to its shortest bond (to N)", "isotope": "63Cu", "quadrupole_coupling_size_MHz": 21.5, "highest_NQR_line_MHz": 12.2}, "C1": {"Vzz_1e21_V_per_m2": 2.65, "asymmetry": 0.87}, "C2": {"Vzz_1e21_V_per_m2": 2.79, "asymmetry": 0.77}, "C3": {"Vzz_1e21_V_per_m2": 3.02, "asymmetry": 0.09}, "C4": {"Vzz_1e21_V_per_m2": 3.13, "asymmetry": 0.17}, "C5": {"Vzz_1e21_V_per_m2": 2.52, "asymmetry": 0.52}, "C6": {"Vzz_1e21_V_per_m2": 3.07, "asymmetry": 0.13}, "C7": {"Vzz_1e21_V_per_m2": 3.17, "asymmetry": 0.15}, "N1": {"Vzz_1e21_V_per_m2": -7.62, "asymmetry": 0.48, "isotope": "14N", "quadrupole_coupling_size_MHz": 3.77, "highest_NQR_line_MHz": 3.28}, "N2": {"Vzz_1e21_V_per_m2": -8.08, "asymmetry": 0.37, "isotope": "14N", "quadrupole_coupling_size_MHz": 4.0, "highest_NQR_line_MHz": 3.37}, "H1": {"Vzz_1e21_V_per_m2": 2.84, "asymmetry": 0.07, "isotope": "2H", "quadrupole_coupling_size_MHz": 0.196, "highest_NQR_line_MHz": 0.151}, "H2": {"Vzz_1e21_V_per_m2": 2.77, "asymmetry": 0.09, "isotope": "2H", "quadrupole_coupling_size_MHz": 0.192, "highest_NQR_line_MHz": 0.148}, "H3": {"Vzz_1e21_V_per_m2": 2.86, "asymmetry": 0.06, "isotope": "2H", "quadrupole_coupling_size_MHz": 0.198, "highest_NQR_line_MHz": 0.151}, "H4": {"Vzz_1e21_V_per_m2": 2.82, "asymmetry": 0.06, "isotope": "2H", "quadrupole_coupling_size_MHz": 0.195, "highest_NQR_line_MHz": 0.149}, "H5": {"Vzz_1e21_V_per_m2": 2.76, "asymmetry": 0.07, "isotope": "2H", "quadrupole_coupling_size_MHz": 0.191, "highest_NQR_line_MHz": 0.146}, "Cl": {"Vzz_1e21_V_per_m2": -6.01, "asymmetry": 0.49, "isotope": "35Cl", "quadrupole_coupling_size_MHz": 11.9, "highest_NQR_line_MHz": 6.17}}}, "structure": {"cell": {"a": 6.924, "b": 17.883, "c": 6.531, "beta": 122.28}, "sites": [["Cu", "4e", 0.217, 0.2346, 0.1232], ["C", "4e", 0.0318, 0.6008, 0.633], ["C", "4e", 0.1014, 0.6459, 0.0533], ["C", "4e", 0.1684, 0.5567, 0.8327], ["C", "4e", 0.2113, 0.5799, 0.0571], ["C", "4e", 0.3596, 0.5395, 0.2829], ["C", "4e", 0.4016, 0.037, 0.7801], ["C", "4e", 0.4615, 0.5761, 0.5073], ["N", "4e", 0.0676, 0.1641, 0.8595], ["N", "4e", -0.035, 0.6854, 0.8546], ["H", "4e", -0.0009, 0.5869, 0.4556], ["H", "4e", 0.1194, 0.6689, 0.2163], ["H", "4e", 0.2481, -0.0073, 0.3138], ["H", "4e", 0.3245, 0.0678, 0.6113], ["H", "4e", 0.441, 0.6359, 0.5183], ["Cl", "4e", 0.4539, 0.2006, 0.5195]], "relaxed_in": "r²SCAN+rVV10", "starting_structure": "a measured one from the Crystallography Open Database"}, "ground_state": {"method": "r²SCAN+rVV10", "program": "dft", "energy_above_hull_meV_per_atom": 289, "magnetic_order": "none"}, "notes_on_the_results": {"notes": ["By Löwdin's projections, Cu's d orbitals hold 9.68 electrons, and dxy + dx²−y² − (dxz + dyz)/2 − dz² is −0.03, with z along the axis of Vzz. These counts move charge from anions to cations, so they compare only between sites with like neighbours, and to about 0.03 electron. A positive imbalance makes Vzz more positive, but uneven p orbitals, which aren't counted, often outweigh it.", "Where the asymmetry is near 1, Vzz's sign and axis say little.", "The remaining notes are on the crystal's structure and ground state.", "The crystal's relaxation moved far from the starting structure.", "Its volume ends 6% smaller than in the measured structure from which it began. The calculation leaves out thermal and zero-point expansion."]}, "run_times": {"this_property": ["r²SCAN+rVV10 single point with electric field gradients (64 atoms, 72 k-points): 42 s on 16 vCPUs (AMD EPYC).", "r²SCAN+rVV10 single point (64 atoms, 72 k-points): 61 s on 16 vCPUs (AMD EPYC).", "Together these used 27 vCPU-minutes."]}}